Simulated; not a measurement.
{"material": "Al0.67Sc0.33N with Hf on 4.17% of the cation sites and C on 4.17% of the anion sites, stress-free", "wanted": "its permittivity, stiffness and piezoelectric constants", "series": ["Wurtzites with 2 Hf on cation sites and 2 C on anion sites, in a cell of 48 formula units, stress-free: the host changes", "Al0.67Sc0.33N with 2 X on cation sites and 2 C on anion sites, in a cell of 48 formula units, stress-free: the element X changes", "Al0.67Sc0.33N with n Hf on cation sites and n C on anion sites, in a cell of 48 formula units, stress-free: the number n changes"], "method": "Plane-wave PAW DFT in our DFT code, at 0 K, in a neutral periodic cell of 48 formula units, Al30Sc16Hf2C2N46, with a smooth cutoff centred at 570 eV (510 in HSE06). Structures were searched with the learned potential PET-MAD, and relaxed on the forces of r²SCAN+rVV10. The cations are in one fixed quasi-random arrangement. Vacancies and guest anions are on the lowest sites that a search of the stress-free phase found. The cell's a and c are relaxed, and it keeps its hexagonal shape. Values in r²SCAN, PBEsol, LDA and HSE06 are each relaxed again in that functional, on its own lattice. Gaps are between the last filled and the first empty level on four k-points that include Γ, after a search for lower electronic states. Optical permittivities and Born charges are by perturbation theory, on k-points that our DFT code refines. The ions' harmonic response, the stiffness and the Berry phases are by finite differences on the k-point (¼, ¼, ¼), and in HSE06 on those four points.", "definitions": "Permittivities are relative and at fixed strain, stiffnesses are at fixed field, and piezoelectric constants are the proper ones. All are those of one domain, with no part from moving walls, hopping defects or a change of phase. Axis 3 is c, from a cation to the anion that it bonds along c, and the tensors are averaged about it. d33f = e33/C33 and e31f = e31 − e33·C13/C33 are a clamped film's, kt² = e33²/(e33² + ε₀·ε33·C33), and the sound speed is the longitudinal one at open circuit. The effective polar frequency is that at which one vibration with all the Born charges' strength would give the ions' part of the permittivity. The shifts are means along axis 3, for a field or a strain along it, and linearity is tested only there. Coordinations are Hoppe's effective ones.", "known_errors": ["Mean errors of r²SCAN+rVV10 against measurements at room temperature, with marks that were set beforehand: undoped wurtzites' stiffness, 5% on 15 values (mark 10%); undoped wurtzites' piezoelectric constants, 17% on 6 values (mark 20%); undoped wurtzites' static permittivity, 8% on 5 values (mark 15%); AlScN's stiffness, 5% on 14 values (mark 10%) and 8% on 6 changes with doping (mark 50%); AlScN's piezoelectric constants e, 10% on 11 values (mark 20%) and 22% on 2 changes with doping (mark 50%); AlScN's piezoelectric constants d, 13% on 7 values (mark 30%); d33 in wurtzite alloys other than AlScN, 57% on 4 values (mark 30%), which misses; their gain in d33, 37% on 6 changes with doping (mark 50%); AlN alloys' coupling, 36% on 7 values (mark 30%) and 65% on 2 changes with doping (mark 50%), which misses; AlN alloys' sound speed, 6% on 5 values (mark 7%) and 20% on 3 changes with doping (mark 50%); AlN alloys' static permittivity, 19% on 8 values (mark 20%); wurtzites' optical permittivity, 12% on 11 values (mark 10%) and 37% on 5 changes with doping (mark 50%), which misses.", "For AlN and its alloys alone, the sizes were off by these amounts: static permittivity −35 to +15% (9 values); constants e −13 to +24% (14 values); constants d −22 to +28% (9 values); coupling −4 to +94% (7 values); stiffness −16 to +14% (19 values); optical permittivity −6 to −3% (3 values).", "Most alloys' measured values are films' or resonators', and laboratories differ by up to about half, so that error may not all be the method's. Strained films, GaN's piezoelectric constants and hosts other than AlN, GaN and ZnO weren't checked against measurements.", "Against denser k-meshes, in three alloys, the semilocal permittivities, stiffnesses and e33 moved by 0.2% at most, and the shears' e by under 2%.", "In 8 polar cells VASP, along our DFT code's patterns of shifts, differed on average by 12.6% in the ions' part of ε33, 1.2% in e33 and 0.3% in C33.", "In 12 nitride alloys, the standard deviation between two or three quasi-random arrangements was 0 to 8% in e33, 1 to 12% in d33f and 0 to 5% in ε33."], "phases": {"wurtzite": {"static_permittivity_33": {"r²SCAN+rVV10": 14.96, "r²SCAN": 14.9, "PBEsol": 16.29, "LDA": 16.18, "HSE06": 14.78}, "static_permittivity_11": {"r²SCAN+rVV10": 9.85, "r²SCAN": 9.89, "PBEsol": 10.46, "LDA": 10.29, "HSE06": 9.64}, "optical_permittivity_33": {"r²SCAN+rVV10": 5.58, "r²SCAN": 5.55, "PBEsol": 6.16, "LDA": 6.13, "HSE06": 5.27}, "optical_permittivity_11": {"r²SCAN+rVV10": 5.23, "r²SCAN": 5.21, "PBEsol": 5.71, "LDA": 5.68, "HSE06": 4.97}, "e33_C_per_m2": {"r²SCAN+rVV10": 2.86, "r²SCAN": 2.74, "PBEsol": 3.1, "LDA": 3.28, "HSE06": 2.88}, "e31_C_per_m2": {"r²SCAN+rVV10": -0.76, "r²SCAN": -0.72, "PBEsol": -0.8, "LDA": -0.85, "HSE06": -0.75}, "e15_C_per_m2": {"r²SCAN+rVV10": -0.2, "r²SCAN": -0.19, "PBEsol": -0.2, "LDA": -0.21, "HSE06": -0.19}, "d33_pm_per_V": {"r²SCAN+rVV10": 28.6, "r²SCAN": 25.9, "PBEsol": 40.0, "LDA": 43.4, "HSE06": 29.1}, "d31_pm_per_V": {"r²SCAN+rVV10": -9.9, "r²SCAN": -9.0, "PBEsol": -13.7, "LDA": -14.8, "HSE06": -10.0}, "d15_pm_per_V": {"r²SCAN+rVV10": -1.8, "r²SCAN": -1.7, "PBEsol": -1.9, "LDA": -1.9, "HSE06": -1.7}, "d33f_pm_per_V": {"r²SCAN+rVV10": 14.85, "r²SCAN": 13.96, "PBEsol": 18.48, "LDA": 19.11, "HSE06": 15.14}, "e31f_C_per_m2": {"r²SCAN+rVV10": -2.75, "r²SCAN": -2.54, "PBEsol": -3.24, "LDA": -3.54, "HSE06": -2.76}, "thickness_coupling_kt2_percent": {"r²SCAN+rVV10": 24.3, "r²SCAN": 22.5, "PBEsol": 28.4, "LDA": 30.4, "HSE06": 25.0}, "C33_GPa": {"r²SCAN+rVV10": 193, "r²SCAN": 196, "PBEsol": 168, "LDA": 171, "HSE06": 190}, "C11_GPa": {"r²SCAN+rVV10": 306, "r²SCAN": 305, "PBEsol": 290, "LDA": 305, "HSE06": 308}, "C12_GPa": {"r²SCAN+rVV10": 157, "r²SCAN": 152, "PBEsol": 155, "LDA": 166, "HSE06": 155}, "C13_GPa": {"r²SCAN+rVV10": 134, "r²SCAN": 130, "PBEsol": 132, "LDA": 141, "HSE06": 133}, "C44_GPa": {"r²SCAN+rVV10": 108, "r²SCAN": 107, "PBEsol": 103, "LDA": 109, "HSE06": 110}, "sound_speed_along_c_km_per_s": {"r²SCAN+rVV10": 8.2, "r²SCAN": 8.2, "PBEsol": 7.87, "LDA": 7.96, "HSE06": 8.19}, "gap_eV": {"r²SCAN+rVV10": 2.61, "r²SCAN": 2.65, "PBEsol": 2.19, "LDA": 2.1, "HSE06": 3.38}, "lattice_constants_A": {"r²SCAN+rVV10": [3.303, 4.95], "r²SCAN": [3.304, 4.974], "PBEsol": [3.311, 4.915], "LDA": [3.289, 4.855], "HSE06": [3.304, 4.95]}, "what_explains_them_in_r²SCAN+rVV10": {"c_over_a": 1.499, "mean_u": 0.4026, "least_and_most_buckling_of_a_column_A": [0.27, 0.6], "volume_per_cation_site_A3": 23.38, "density_g_per_cm3": 3.779, "by_element": {"Al": {"coordination": 4.0, "bond_A": 1.915, "bader_charge_e": 2.49, "born_charge_11_33_e": [2.65, 2.73], "shift_against_N_pm_per_MV_per_cm": 0.29, "shift_against_N_pm_per_percent_of_strain": 1.19}, "Sc": {"coordination": 4.0, "bond_A": 2.085, "bader_charge_e": 1.88, "born_charge_11_33_e": [3.03, 3.36], "shift_against_N_pm_per_MV_per_cm": 0.49, "shift_against_N_pm_per_percent_of_strain": 2.32}, "Hf": {"coordination": 4.3, "bond_A": 2.092, "bader_charge_e": 2.28, "born_charge_11_33_e": [3.39, 4.44], "shift_against_N_pm_per_MV_per_cm": 0.67, "shift_against_N_pm_per_percent_of_strain": 2.22}, "N": {"coordination": 3.8, "bond_A": 1.958, "bader_charge_e": -2.26, "born_charge_11_33_e": [-2.82, -2.98]}, "C": {"coordination": 4.1, "bond_A": 2.025, "bader_charge_e": -2.76, "born_charge_11_33_e": [-2.64, -3.71], "shift_against_N_pm_per_MV_per_cm": -0.16, "shift_against_N_pm_per_percent_of_strain": 0.52}}, "largest_shear_stress_that_the_held_shape_leaves_GPa": 0.6, "vacancies'_and_guest_anions'_sites": [{"what": "C", "bonded_sites": ["Al", "Al", "Al", "Hf"], "nearest_dopant_A": 2.0}, {"what": "C", "bonded_sites": ["Al", "Al", "Al", "Sc"], "nearest_dopant_A": 3.1}], "effective_polar_frequency_11_33_per_cm": [607, 456], "ions'_part_of_the_permittivity_33": {"linear": 9.38, "between fields of ±1 MV/cm": 9.36}, "with_the_ions_clamped": {"e33_C_per_m2": -0.47, "C33_GPa": 356}, "ions'_part_of_e33_C_per_m2": {"linear": 3.33, "between strains of ±0.5%": 3.34}}}}, "changes": {"from": "AlN with Sc on 33.3% of the cation sites, stress-free", "the wurtzite phase's static permittivity along c": {"r²SCAN+rVV10": 2.03, "r²SCAN": 2.01, "PBEsol": 2.38, "LDA": 2.42, "HSE06": 2.0, "methods_agree_on_the_sign": "yes"}, "the wurtzite phase's e33, in C/m²": {"r²SCAN+rVV10": 0.34, "r²SCAN": 0.33, "PBEsol": 0.41, "LDA": 0.43, "HSE06": 0.35, "methods_agree_on_the_sign": "yes"}, "the wurtzite phase's d33 with its plane clamped, in pm/V": {"r²SCAN+rVV10": 2.79, "r²SCAN": 2.64, "PBEsol": 3.96, "LDA": 3.82, "HSE06": 2.97, "methods_agree_on_the_sign": "yes"}, "the wurtzite phase's thickness coupling kt², in %": {"r²SCAN+rVV10": 3.3, "r²SCAN": 3.2, "PBEsol": 4.4, "LDA": 4.0, "HSE06": 3.6, "methods_agree_on_the_sign": "yes"}, "the wurtzite phase's C33, in GPa": {"r²SCAN+rVV10": -16, "r²SCAN": -17, "PBEsol": -17, "LDA": -16, "HSE06": -18, "methods_agree_on_the_sign": "yes"}}, "r²SCAN+rVV10_structure_of_the_wurtzite_phase": {"cell_A": [[9.908, 0.0, 0.0], [0.0, 11.44, 0.0], [0.0, 0.0, 9.901]], "fractional_positions": {"Al": "0.9987 0.0118 0.0045; 0.1678 0.2419 0.0023; 0.9982 0.1592 0.2531; 0.9956 0.0045 0.5049; 0.1529 0.2531 0.5031; 0.9990 0.1637 0.7549; 0.1684 0.4100 0.7596; 0.1599 0.9280 0.2562; 0.9984 0.4977 0.5131; 0.9965 0.6741 0.7598; 0.1624 0.9259 0.7549; 0.3340 0.1689 0.2650; 0.5060 0.4082 0.2601; 0.5124 0.2482 0.5004; 0.3408 0.4951 0.0110; 0.5009 0.7470 0.9998; 0.5093 0.9201 0.2597; 0.5118 0.7529 0.5077; 0.5028 0.9127 0.7489; 0.8325 0.2454 0.0016; 0.6686 0.1603 0.2585; 0.6718 0.9967 0.5069; 0.8334 0.2377 0.5025; 0.6734 0.1576 0.7499; 0.6601 0.4967 0.0013; 0.8333 0.9255 0.2603; 0.6672 0.5060 0.5023; 0.8284 0.7520 0.5118; 0.6671 0.6731 0.7561; 0.8396 0.9245 0.7482", "Sc": "0.1624 0.4059 0.2338; 0.9959 0.4937 0.9706; 0.1688 0.7610 0.9871; 0.1601 0.7563 0.5062; 0.3355 0.0022 0.0051; 0.5026 0.2529 0.0003; 0.3366 0.9984 0.4851; 0.3322 0.1660 0.7315; 0.5004 0.4164 0.7415; 0.3392 0.6731 0.2430; 0.3295 0.4941 0.4851; 0.3363 0.6637 0.7467; 0.6689 0.9998 0.9950; 0.8283 0.4070 0.2551; 0.8272 0.7616 0.9859; 0.6642 0.6683 0.2444", "Hf": "0.9947 0.6713 0.2430; 0.8262 0.4096 0.7224", "N": "0.9962 0.0009 0.1975; 0.1666 0.2264 0.1952; 0.9976 0.1627 0.4447; 0.1477 0.4107 0.4434; 0.0026 0.0037 0.6952; 0.1485 0.2534 0.6947; 0.0001 0.1727 0.9475; 0.1850 0.4049 0.9611; 0.9928 0.5018 0.1860; 0.1643 0.7677 0.2055; 0.9845 0.6629 0.4531; 0.1494 0.9262 0.4447; 0.1560 0.7619 0.7220; 0.9974 0.6726 0.9559; 0.1555 0.9368 0.9457; 0.3378 0.0027 0.2279; 0.5019 0.2440 0.2149; 0.3316 0.1839 0.4610; 0.5148 0.4104 0.4534; 0.3345 0.9851 0.6990; 0.5206 0.2407 0.6927; 0.3276 0.1708 0.9421; 0.4984 0.4259 0.9501; 0.3466 0.4909 0.2103; 0.5028 0.7685 0.1894; 0.3452 0.6783 0.4602; 0.5201 0.9102 0.4494; 0.3203 0.4897 0.6939; 0.5141 0.7550 0.6976; 0.3424 0.6573 0.9652; 0.4991 0.9024 0.9390; 0.6685 0.0010 0.2073; 0.8329 0.2308 0.1946; 0.6691 0.1575 0.4498; 0.6682 0.9956 0.7014; 0.8356 0.2257 0.6945; 0.6761 0.1695 0.9398; 0.8113 0.4044 0.9448; 0.6544 0.4919 0.1937; 0.8313 0.7695 0.1975; 0.6695 0.6699 0.4550; 0.8356 0.9168 0.4550; 0.6629 0.5203 0.6946; 0.8329 0.7573 0.7099; 0.6561 0.6592 0.9507; 0.8490 0.9335 0.9366", "C": "0.0073 0.5063 0.7226; 0.8299 0.4100 0.4775"}}, "run_times": ["one phase's search with PET-MAD, and its r²SCAN+rVV10 relaxations in our DFT code, 2 runs (96 atoms): 578 to 1,792 s each on 8 vCPUs (AMD EPYC, Intel Xeon).", "r²SCAN+rVV10 relaxations and responses to fields and strains, for 1 phase, in our DFT code (96 atoms): 1,440 s on 16 vCPUs (Intel Xeon).", "the phases relaxed again in r²SCAN, in our DFT code, with steps from PET-MAD (96 atoms): 60 s on 8 vCPUs (Intel Xeon).", "r²SCAN relaxations and responses to fields and strains, for 1 phase, in our DFT code (96 atoms): 1,608 s on 16 vCPUs (Intel Xeon).", "the phases relaxed again in PBEsol, in our DFT code, with steps from PET-MAD (96 atoms): 85 s on 8 vCPUs (Intel Xeon).", "PBEsol relaxations and responses to fields and strains, for 1 phase, in our DFT code (96 atoms): 383 s on 16 vCPUs (AMD EPYC 9R45).", "the phases relaxed again in LDA, in our DFT code, with steps from PET-MAD (96 atoms): 34 s on 8 vCPUs (AMD EPYC).", "LDA relaxations and responses to fields and strains, for 1 phase, in our DFT code (96 atoms): 568 s on 16 vCPUs (Intel Xeon).", "HSE06 relaxations and responses to fields and strains, for 1 phase, in our DFT code (96 atoms): 8,197 s on 16 vCPUs (Intel Xeon)."]}